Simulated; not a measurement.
{"formula": "LaBiCu2O2S2", "space_group": "P4mm", "property": "point defect", "of": {"defect": "N on S's site", "site": ["S", "1a", 0, 0, 0.5071]}, "method": {"name": "HSE06 supercell at one k-point, with the atoms held where r²SCAN left them after a search in PBEsol, and corrected for its size", "program": "VASP 6.6.1, with our DFT code for the band gap and the permittivities, and pydefect 0.10.1 for the correction"}, "notes": ["Charges from +1 to −1 were calculated, in a supercell of 64 atoms whose images lie 11.1 Å apart. There, at one mean-value k-point, away from Γ, VASP relaxed nine defect structures with PBEsol, and then, with r²SCAN, the best at each charge that the defect held. A relaxation stops, often at its first step in the second functional, once it is predicted to gain under 4 meV more in the first or 8 meV in the second, and that gain is counted. One that runs out of steps may have up to 50 meV left. The size correction (after Kumagai and Oba) uses a static permittivity of 22 to 44 by axis. Of two sites it is on the one that is lowest at a charge of −1, by 0.85 eV in PBEsol. Its other charges were started only there, and on another site its levels may differ.", "Only the nearest neighbours are listed, so longer bonds may be left out.", "The remaining notes are on the crystal's structure and ground state.", "r²SCAN binds monovalent Cu in oxides too weakly against divalent Cu and the metal, by about 0.1 eV for each Cu atom in our test against measurement. So it makes Cu₂O unstable against CuO and Cu, though the real one is stable.", "The ground state's two gaps alone don't show whether spin–orbit coupling has inverted the bands.", "r²SCAN puts Cu's and Ag's filled d levels too high, so such a compound's gap is typically 0.6 to 1.1 eV too narrow, and can close.", "With spin–orbit coupling a gap in r²SCAN is usually too narrow, unless the bands are inverted, so it needn't be nearer the real one than the gap without."], "structure": {"cell": {"a": 3.924, "c": 8.579}, "sites": [["La", "1a", 0, 0, 0], ["Bi", "1b", 0.5, 0.5, 0.2965], ["Cu", "2c", 0.5, 0, 0.6567], ["O", "2c", 0.5, 0, 0.1614], ["S", "1a", 0, 0, 0.5071], ["S", "1b", 0.5, 0.5, 0.8286]], "relaxed_in": "r²SCAN", "starting_structure": "a calculated one from the Open Quantum Materials Database"}, "values": {"host_band_gap_eV": 1.42, "stable_charges": [0, -1], "transition_levels": [{"charges": "0/-1", "above_valence_band_eV": 0.57, "below_conduction_band_eV": 0.85}]}, "ground_state": {"method": "r²SCAN", "program": "our DFT code", "energy_above_hull_meV_per_atom": 2, "magnetic_order": "none"}, "notes_on_the_results": {"notes": ["VASP then ran HSE06 on three of the defect's structures and on the perfect cell, with the atoms held. Those are the states that were stable in r²SCAN or might become so, and the hybrid hasn't tested any other charge. The valence-band top is the perfect cell's highest level, moved by r²SCAN's step from its k-point to the true top, and the gap of 1.4 eV is HSE06's by our DFT code. These values leave out spin–orbit coupling, which narrows the ground state's gap by 0.22 eV.", "As the Fermi level rises through the gap, the defect's charge goes from 0 to −1. (0/−1) lies 0.57 eV above the valence-band top and 0.85 eV below the conduction-band bottom. No positive state was found to be stable in the gap (though the crossing (+1/0) lies only 0.07 eV inside the valence band).", "Counting from the valence-band top, the study from r²SCAN's energies, in the same gap, has (+1/0) at 0.50 eV; (0/−1) at 0.70 eV.", "At a charge of −1, it has 4 Cu at 1.89 Å and 1 La at 2.74 Å, where S had 4 Cu at 2.34 Å, and lies 1.2 Å off the site. At a charge of 0, with one unpaired electron and 46% of the atoms' spin on one N, it has 4 Cu at 1.87 to 1.90 Å, where S had 4 Cu at 2.34 Å, and lies 0.8 Å off the site."], "on_the_method": {"known_error": "Only two deep acceptors' levels were checked, which were 0.06 and 0.13 eV deeper than measured."}}, "run_times": {"this_property": ["Our DFT code, r²SCAN single point, 2 runs (8 atoms): 11 s (64 k-points) and 16 s (294 k-points) on 4 vCPUs (Intel Xeon).", "Our DFT code, HSE06 single point (8 atoms, 128 k-points): 41 s on 16 vCPUs (Intel Xeon).", "Our DFT code, r²SCAN single point with band energies (8 atoms, 128 k-points, bands at 4 k-points): 11 s on 4 vCPUs (Intel Xeon).", "Our DFT code, r²SCAN DFPT Γ-point phonons, permittivity and Born charges with their ground state (8 atoms, 294 k-points, further k-points of its own for the field's response): 53 s on 16 vCPUs (AMD EPYC).", "pydefect, finite-size charge corrections, 10 runs: 2 to 3 s each on 4 vCPUs, summing to 23 s.", "Its runs, timed or not, include those on the perfect crystal, and the semilocal search for the defect's structures."]}}